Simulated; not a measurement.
{"formula": "TiCo6Ga5", "space_group": "Cmmm", "property": "orbital make-up of the electronic states", "method": {"name": "r²SCAN, with Löwdin's projections of the states", "program": "our DFT code", "known_error": "In our tests on 61 crystals, our DFT code and VASP agreed within 0.05 eV on a centre and 1 point on a share nine times in ten, but another choice of orbitals often changes a share by 10 to 60% of itself, and typically moves a centre by 0.1 eV, or by 0.3 for an early metal's d and 0.7 for a metal's p."}, "notes": ["Our DFT code projects the states on free atoms' orbitals, made orthogonal by Löwdin's method, and our own script averages over energy, so counts and shares are approximate.", "A shell's centre is the mean energy of the middle 80% of its filled states, over all its element's atoms, and its marks are the means around their 10% and 90% points. Its count includes its share of the bonds, so a formally empty shell has one too.", "Energies are from the Fermi level, and states are counted down to −12 eV, or −17 for Ti 3d, Ga 4s and Ga 4p. A shell may have gaps between its marks, so its centre is a mean and needn't be a level. Weight in a distant band can pull a mark far out, and the centre too.", "Densities of states are of both spins, and are converged to about 5%, except beside narrow peaks and in dips. Those at the Fermi level are averaged over about 0.1 eV, so beside a steep edge they take in its tail.", "The rest of the states lies in shells that aren't named, such as most elements' outer s, or in no orbital, as between the atoms. Most metals' empty p shells aren't projected on, so their neighbours' counts and shares take in part of that weight.", "The remaining notes are on the crystal's structure and ground state.", "r²SCAN puts the magnetic metals Cr, Fe and Co too low in energy beside many of their compounds, so one that has been made can seem unstable, most of all where that element is among its competing phases.", "r²SCAN can give a metal moments that are too large, or that the real one lacks, and can choose the wrong order."], "structure": {"cell": {"a": 4.105, "b": 12.33, "c": 5.632}, "sites": [["Ti", "2a", 0, 0, 0], ["Co", "4l", 0, 0.5, 0.2553], ["Co", "8n", 0, 0.1675, 0.2514], ["Ga", "2d", 0, 0, 0.5], ["Ga", "4i", 0, 0.336, 0], ["Ga", "4j", 0, 0.3336, 0.5]], "relaxed_in": "r²SCAN", "starting_structure": "a calculated one from the Alexandria database"}, "values": {"filled_shells": {"Ti 3d": {"electrons_per_atom": 2.9, "centre_eV": -2.63, "lower_mark_eV": -5.3, "upper_mark_eV": -1.1}, "Co 3d": {"electrons_per_atom": 8.0, "centre_eV": -2.05, "lower_mark_eV": -3.9, "upper_mark_eV": -0.9}, "Ga 4s": {"electrons_per_atom": 1.1, "centre_eV": -7.77, "lower_mark_eV": -10.7, "upper_mark_eV": -4.2}, "Ga 4p": {"electrons_per_atom": 2.4, "centre_eV": -4.42, "lower_mark_eV": -8.8, "upper_mark_eV": -1.6}}, "states_at_the_fermi_level_per_eV_per_atom": 0.28, "mean_states_per_eV_per_atom_in_ranges_from_the_fermi_level": {"−1.5 to 0 eV": 1.03, "−0.3 to 0 eV": 0.28, "0 to 0.3 eV": 0.3, "0 to 1.5 eV": 0.54}, "shares_at_the_fermi_level_percent": {"Co 3d": 63, "Ga 4p": 18, "Ti 3d": 9, "Ga 4s": 2, "the rest": 8}, "states_at_the_fermi_level_per_eV_per_atom_of_its_element": {"Ti 3d": 0.28, "Co 3d": 0.35, "Ga 4s": 0.017, "Ga 4p": 0.12}}, "ground_state": {"method": "r²SCAN", "program": "our DFT code", "energy_above_hull_meV_per_atom": 5, "magnetic_order": "antiferromagnetic"}, "notes_on_the_results": {"notes": ["Within 1.5 eV of the Fermi level the density of states, per eV and atom and averaged over about 0.1 eV, is highest (2.05) at the lower end of that range. Within 1.5 eV of the Fermi level it is lowest (0.27) at −0.10 eV."]}, "run_times": {"this_property": ["Our DFT code, r²SCAN single point with density of states (12 atoms, 567 k-points, 3,468-point k-mesh for the density of states, spin-polarised): 3.8 min on 16 vCPUs (AMD EPYC)."]}}